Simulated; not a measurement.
{"material": "amorphous Si₃₈Al₃₃Hf₂₉ oxide", "nominal_atomic_percent": {"Al": 11.64, "Hf": 10.23, "O": 64.73, "Si": 13.4}, "how_its_cells_were_made": "The learned potential PET-MAD-S 1.6 cooled 6 melts of about 101 atoms (starting temperature 3800 to 4500 K) at 84 to 98 K/ps, with its pressure corrected to DFT's, to 45% of their starting temperature, and then to 300 K in a few ps. VASP, in r²SCAN+rVV10 without spin, then relaxed each glass's atoms and volume at 0 K. Springs kept the hot anions from pairing. So fast a quench leaves more disorder than a real glass has, and the composition may really crystallise or unmix.", "cell": "Number 6 of 6. One cell's values scatter about the glass's.", "atoms_in_the_cell": {"Al": 10, "Hf": 11, "O": 63, "Si": 13}, "structure": {"method": "A learned potential's quench, last relaxed in r²SCAN+rVV10 by our DFT code.", "cubic_cell_side_angstrom": 10.482, "positions_angstrom": {"Al": [[1.97, 1.09, 1.97], [9.17, 1.97, 8.92], [8.27, 1.39, 1.14], [7.44, 9.16, 2.35], [6.79, 1.44, 3.53], [2.17, 8.33, 2.45], [1.87, 4.37, 1.44], [3.4, 0.15, 9.21], [9.85, 7.92, 5.84], [5.72, 8.41, 8.54]], "Hf": [[4.48, 3.96, 2.79], [4.69, 6.96, 1.54], [4.48, 7.0, 4.85], [0.42, 0.03, 6.75], [9.61, 4.67, 6.56], [6.54, 4.11, 10.19], [9.14, 7.89, 9.09], [5.97, 3.42, 5.9], [2.8, 4.53, 6.02], [10.28, 10.28, 3.62], [0.98, 2.81, 4.11]], "O": [[10.42, 1.18, 5.14], [4.64, 9.77, 7.88], [2.4, 0.09, 6.83], [3.39, 5.29, 1.5], [5.93, 7.1, 7.36], [7.99, 7.54, 2.46], [10.28, 9.19, 10.08], [8.68, 8.92, 4.87], [9.68, 1.19, 0.06], [4.69, 10.46, 10.34], [4.74, 5.16, 5.72], [0.88, 7.27, 2.85], [9.38, 3.34, 7.89], [2.36, 6.13, 4.81], [4.06, 2.98, 6.74], [1.05, 4.48, 10.41], [5.82, 8.86, 1.59], [6.25, 7.86, 4.85], [4.38, 10.32, 5.18], [1.83, 0.54, 0.28], [0.93, 4.71, 3.02], [4.97, 3.96, 9.05], [8.43, 4.92, 2.15], [3.5, 8.11, 6.2], [0.91, 3.81, 5.91], [3.28, 1.83, 8.99], [7.34, 1.75, 5.24], [6.51, 0.83, 1.65], [4.01, 0.24, 2.4], [2.59, 2.82, 1.9], [2.86, 7.94, 0.9], [7.37, 8.64, 9.15], [10.14, 8.74, 7.41], [6.78, 10.11, 3.79], [2.4, 1.2, 3.99], [6.51, 6.03, 0.83], [8.78, 10.27, 2.13], [2.52, 4.25, 8.17], [4.61, 7.62, 9.74], [9.07, 6.65, 0.2], [0.31, 1.62, 2.61], [9.28, 3.83, 4.51], [8.62, 6.81, 7.07], [8.12, 2.36, 2.67], [0.59, 9.12, 5.12], [2.25, 6.55, 9.27], [3.73, 7.95, 3.19], [10.28, 6.33, 5.09], [2.43, 9.17, 9.07], [2.97, 3.6, 4.32], [0.47, 0.92, 8.58], [6.39, 2.12, 7.44], [5.12, 5.85, 3.17], [1.41, 9.87, 2.52], [5.06, 2.0, 3.91], [5.6, 3.44, 1.33], [7.34, 4.8, 6.43], [8.7, 0.82, 7.57], [7.38, 5.44, 8.89], [7.79, 2.52, 10.16], [6.83, 9.97, 6.46], [6.62, 3.89, 3.95], [0.29, 5.64, 7.98]], "Si": [[0.43, 0.19, 10.04], [7.34, 1.02, 6.74], [8.15, 3.87, 3.36], [1.42, 5.2, 9.03], [7.17, 6.09, 7.45], [0.95, 6.12, 3.93], [3.79, 3.15, 8.35], [3.68, 9.65, 6.53], [5.21, 10.38, 1.31], [3.93, 0.8, 3.98], [7.09, 9.16, 5.1], [2.98, 7.86, 9.76], [8.05, 6.35, 1.4]]}}, "density": {"method": "The volume that VASP's r²SCAN+rVV10 gave after the learned potential's quench.", "known_error": "It was 4% from the measured density (root mean square) in 45 oxide glasses and dense films.", "g_per_cm3": 5.2}, "thermal_conductivity": {"method": "Calculated by the harmonic theory of Allen and Feldman, in r²SCAN+rVV10 without spin, by our plane-wave PAW DFT code. That relaxed the cell's atoms again at its volume, to 0.003 eV/Å, and found its force constants by perturbation theory, at 500 eV and Γ. They were interpolated to 4×4×4 wavevectors, with the long-ranged forces of the Born charges. A mode's diffusivity sums its couplings to the others by the heat flux, and we gave that sum's delta function a Gaussian's standard deviation of 1.4 meV, which is four spacings of the lower half of the modes. The modes have Bose–Einstein statistics, and the structure is frozen at every temperature. Anharmonicity, the long free paths of sound waves, any electrons' heat and a film's interfaces are left out.", "known_error": "It usually reads low, and it failed its check on films. For about 55 bulk oxide glasses at room temperature, it gave a median 0.8 of the measured value, and 0.65 to 1.1 for eight in ten. About a quarter of those were measured as diffusivities, which we multiplied by our own heat capacities. For 19 oxide and nitride films the median was 0.8 too, but that range was 0.5 to 1.6, and it predicted the changes between one laboratory's films no better than assuming none. In–Zn and In–Ga–Zn oxides read 0.45 to 0.75, and no oxide of Hf or Zr could be checked. Other temperatures are nearly unchecked, and the cold values can be much lower still, as Si₃N₄'s was at 100 K.", "cautions": ["Some of these results are doubtful; see the notes after them."], "at_300_k_w_per_m_k": 0.82, "along_x_y_and_z_at_300_k_w_per_m_k": [0.719, 0.873, 0.867], "by_temperature_w_per_m_k": {"100 K": 0.37, "150 K": 0.534, "200 K": 0.658, "250 K": 0.751, "300 K": 0.82, "400 K": 0.912, "500 K": 0.968, "600 K": 1.0}, "notes_on_the_results": {"cautions": ["In this cell, some interpolated modes away from Γ are imaginary, and are left out."]}}, "dielectric_response": {"method": "Perturbation theory in r²SCAN+rVV10 by our DFT code, on a shifted 2×2×2 mesh, with the ions' part from the harmonic modes at Γ. One soft mode can dominate that part in a cell.", "known_error": "These weren't themselves checked against measurements. In 356 oxide cells both constants were a median 2% above those of a method in VASP, whose static constant erred by about 25% against measured oxides. That one was 1.6 to 1.8 times too high for five of nine films with much La or Zr, and only 0.4 to 0.6 of the four highest measured constants, those of Nb₂O₅, SrTa₂O₆, LaLuO₃ and a bismuth borate.", "electronic_dielectric_constant": 3.15, "static_dielectric_constant": 11.6, "mean_born_charges_e": {"Al": 2.98, "Hf": 4.58, "O": -1.97, "Si": 3.38}}, "run_times": ["r²SCAN+rVV10 relaxation, perturbation theory with a field and Allen–Feldman sums in our DFT code (97 atoms): 522 s on 16 vCPUs (AMD EPYC)."]}